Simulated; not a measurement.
{"fragment": "Cu(hfac)(vtms)", "formula": "CuSiC10H13O2F6", "covered_by": "Al*, 29 in the cell, or 15.9 a nm²", "abbreviations": {"vtms": "vinyltrimethylsilane, SiC5H12", "hfac": "hexafluoroacetylacetonate, C5HO2F6"}, "face": "θ-CuAl₂(001)", "about": "Part of a network of reactions for the thermal atomic layer deposition of CuAl2 on itself. The slab was cut from the crystal at rev-vdW-DF2's lattice (a = 6.044, c = 4.870 Å), and is 7.1 Å thick, with its lowest 55% of atoms held and Al outermost. In rev-vdW-DF2 it had the lowest surface energy of 29 endings of 9 low-index faces that aren't polar, each in its smallest cell, at chemical potentials midway between those of the film's equilibria with its two neighbouring solids. In rev-vdW-DF2's tests of this slab with Cl, CO and an adatom, a finer k-mesh than the energies' moved an energy of adsorption by up to 0.07 eV (5.8%), a wider cell (where the site was the same) by 0.02 eV (1.8%), and more held layers by 0.10 eV (8.0%), where the percentages are of those energies' mean size. The film is taken to be this form of the crystal, though it may grow in another, or be amorphous.", "method": "Plane-wave PAW DFT in our DFT code. rev-vdW-DF2 made the structures and vibrations, from starts that learned potentials proposed, and r²SCAN+rVV10, optB88-vdW and RPBE are single points on those structures. optB88-vdW is close kin to rev-vdW-DF2, so their agreement shows little. RPBE has no dispersion, so it binds large fragments too weakly, to the slab and to each other. A star marks what is adsorbed. Energies are electronic, with no zero-point energy unless they say so. PET-MAD ran with D3 dispersion. The slab is Al80Cu30, with its lowest 60 atoms held, in a cell of 1.83 nm² by 30 Å, with a dipole correction. Its k-mesh is 2×2 shifted for structures and 3×3 for energies, which are extrapolated from a Gaussian smearing of 0.2 eV. Each energy had a search for lower electronic states. rev-vdW-DF2's also tested for a magnet, and the other methods have spin only where it found one. In a bond or a structure the slab's atoms are marked (s) and the layer's (l), and z is from the slab's highest atom under the layer alone. Atoms count as bonded within 1.22 times the sum of their covalent radii plus 0.1 Å, and hollows of different stacking aren't told apart. Wavenumbers are with the slab held still, so by the reduced mass the stretch of a bond to one of its atoms is too low, by up to about half where that atom is much the lighter. The layer is held still too, so the stretch of a heavy atom's bond to one of its light atoms can be several times too low. The layer serves as the surface. Its atoms stay near their places in the lowest arrangement found in which all touch the slab, and none of the slab's moves by over about 1.8 Å. Each energy is taken against that layer alone. Whatever the equation names is added to the whole layer. Whether such a layer would form, or last at a process's temperature, isn't tested here.", "the_layer_alone_in_rev-vdW-DF2": {"copies_by_their_bonds": {"Al to 4 Al and 1 Cu": 9, "Al to 2 Al": 7, "Al to 1 Al": 7, "no bond to the slab": 3, "Al to 3 Al": 2, "Al to 3 Al and 1 Cu": 1}, "contacts_of_bonding_length_between_copies": {"Al–Al": 73}}, "known_errors": ["Against 9 binding energies of H, O and small molecules on Ru, Rh and Ir, derived from measurements, the mean absolute error was 0.33 eV (29% of the mean size) in rev-vdW-DF2, 0.49 (43%) in r²SCAN+rVV10, 0.33 (29%) in optB88-vdW and 0.29 (25%) in RPBE. In rev-vdW-DF2, all of them were too strong. RPBE's error is mostly that of NH₃ and two alkanes, which it binds too weakly or not at all. In rev-vdW-DF2, 7 differences between them of over 0.2 eV (0.61 on average) were 25% off, and 100% had the right sign. So rev-vdW-DF2 missed our pass mark (0.2 eV and 25%, with differences under 50% off and 85% right in sign). Trends between faces are barely tested. No measured case had a halogen, a precursor or a large ligand, or was on Mo or a compound.", "In all 26 whole reactions that were checked against tabulated enthalpies (of metal halides, carbonyls and RuO₄), all four methods put the way from the gaseous precursor to the film too far uphill, by a mean 1.6 to 1.9 eV a molecule (47% to 57% of the mean size). Their spread doesn't show this error, and how it's shared among the steps is unknown.", "That check is of clean faces. Among spectators only two values were checked, water's binding among O on Ru and CO's barrier to burning among O on Rh (with 0.44 of a layer, against the measured 0.5), and the mean absolute error was 0.18 eV (20% of the mean size) in rev-vdW-DF2, 0.33 (37%) in r²SCAN+rVV10, 0.18 (21%) in optB88-vdW and 0.27 (30%) in RPBE. These are too few for a pass.", "A lower arrangement may exist. A fragment that is no step's reactant has seldom had such a start.", "Of 161 random states and tops on covered faces, a search twice as long from another seed found one lower by over 0.1 eV for 29 (18%), by 1.12 eV at most, and only a higher one for 25. It found one for 1 of the 2 that had none.", "In 14 random cases with no spin in the narrower cells, VASP's r²SCAN+rVV10 gave the saddles' heights over their two ends within 0.008 eV of this program's on average (1.0% of their mean size), and 0.04 eV at worst."], "search": "The learned potential PET-MAD relaxed 112 starts, and then 96 changes to the lowest. The starts brought the free molecule down onto the layer, so a lower form may lie behind a barrier. Another learned potential relaxed the lowest again, with more starts. DFT relaxed 4 of the proposed structures.", "reaction": "Cu(hfac)(vtms)(g) → Cu(hfac)(vtms)*", "its_energy_eV": {"covered": {"rev-vdW-DF2": -2.91, "r²SCAN+rVV10": -3.13, "optB88-vdW": -3.26, "RPBE": -0.52, "range": "2.74 eV, 112% of their mean size (0.35 eV without RPBE)", "signs": "agree"}, "clean": {"rev-vdW-DF2": -3.35, "r²SCAN+rVV10": -3.55, "optB88-vdW": -3.68, "RPBE": -1.24}}, "rise_from_the_clean_face_eV": {"rev-vdW-DF2": 0.45, "r²SCAN+rVV10": 0.42, "optB88-vdW": 0.42, "RPBE": 0.72, "range": "0.30 eV, 60% of their mean size (0.03 eV without RPBE)", "signs": "agree"}, "in_rev-vdW-DF2": {"bonded": "Cu to 3 Al; O to 1 Al (×2); C to 1 Al", "bonded_on_the_clean_face": "Cu to 3 Al; O to 1 Al (×2); C to 1 Al", "bonds_to_the_slab_Å": {"Cu1–Al(l)": [2.44, 2.59, 2.86], "O20–Al(l)": [1.8], "C21–Al(l)": [2.12], "O25–Al(l)": [1.82]}, "own_bonds_Å": {"Cu1–C2": 2.18, "Cu1–C5": 2.18, "C2–C5": 1.37, "C5–Si7": 1.89, "Si7–C8": 1.88, "Si7–C12": 1.88, "Si7–C16": 1.88, "O20–C21": 1.43, "C21–C22": 1.48, "C22–C24": 1.35, "C24–O25": 1.35, "C24–C26": 1.51, "C26–F27": 1.36, "C26–F28": 1.35, "C26–F29": 1.37, "C21–C30": 1.52, "C30–F31": 1.36, "C30–F32": 1.36, "C30–F33": 1.37}, "bader_charge_e": -2.48, "bader_charges_e": {"Cu1": -0.01, "C2": -0.12, "C5": -0.72, "Si7": 2.79, "C8": -0.72, "C12": -0.72, "C16": -0.7, "O20": -1.3, "C21": 0.02, "C22": -0.04, "C24": 0.56, "O25": -1.34, "C26": 1.7, "F27": -0.64, "F28": -0.64, "F29": -0.62, "C30": 1.68, "F31": -0.66, "F32": -0.64, "F33": -0.62}, "work_function_eV": {"the_layer_alone": 4.29, "with_it": 4.35}, "structure_Å": "Cu1 0.00 0.00 3.86; C2 -0.90 1.47 5.19; H3 -1.96 1.59 4.91; H4 -0.25 2.32 4.98; C5 -0.49 0.40 5.94; H6 0.54 0.43 6.31; Si7 -1.68 -0.82 6.78; C8 -1.37 -2.61 6.34; H9 -0.30 -2.87 6.36; H10 -1.76 -2.86 5.34; H11 -1.89 -3.27 7.06; C12 -3.44 -0.34 6.34; H13 -3.69 0.68 6.67; H14 -4.15 -1.03 6.82; H15 -3.61 -0.40 5.25; C16 -1.36 -0.58 8.62; H17 -1.52 0.47 8.92; H18 -2.03 -1.21 9.22; H19 -0.32 -0.85 8.88; O20 1.81 1.31 3.72; C21 3.07 1.18 4.40; C22 3.26 -0.05 5.20; H23 4.08 0.01 5.91; C24 2.61 -1.23 5.17; O25 1.53 -1.55 4.42; C26 2.99 -2.34 6.12; F27 3.05 -3.55 5.48; F28 4.19 -2.15 6.72; F29 2.07 -2.49 7.11; C30 3.24 2.39 5.31; F31 3.10 3.56 4.64; F32 4.46 2.40 5.90; F33 2.31 2.43 6.31; Al(l) -1.43 -1.61 2.72; Al(l) 1.34 -2.27 2.75; Al(l) -0.78 0.63 1.47; Al(l) 1.65 1.94 2.04; Al(l) 4.47 1.08 2.81"}, "doubts": ["Some of these results are doubtful; see the notes after them."], "notes_on_the_results": {"doubts": ["Cu(hfac)(vtms)* moves an atom of the slab or the layer by 0.9 Å, so it doesn't simply lie on the face as that was cut.", "In rev-vdW-DF2 1 of 4 starts of Cu(hfac)(vtms)* didn't stay as they were. The lowest of those became Cu(vtms)* + hfac*, 0.31 eV above the given state, which may be short-lived.", "On PET-MAD 16 of 112 starts of Cu(hfac)(vtms)* broke up, so it may split as it lands. Its state is only the lowest that stayed whole.", "On PET-MAD 40 of 112 starts of Cu(hfac)(vtms)* on the clean face broke up, so it may split as it lands. Its state is only the lowest that stayed whole."]}, "run_times": ["a search for a fragment's layers with the learned potential PET-MAD (140 atoms): 4,751 s on 16 vCPUs (AMD EPYC).", "anneals by molecular dynamics, and relaxations with a learned potential, and not DFT (139 atoms): 157 s on one shared H100.", "relaxations with a learned potential, and not DFT, 2 runs (139 to 172 atoms): 3 to 59 s each on one shared H100.", "rev-vdW-DF2 relaxation of a slab in our DFT code, 9 runs (139 to 172 atoms): 76 to 3,826 s each on 16 vCPUs (AMD EPYC, Intel Xeon).", "rev-vdW-DF2 single point on a slab in our DFT code, with a search for lower electronic states, 2 runs (139 atoms): 48 to 547 s each on 16 vCPUs (AMD EPYC, Intel Xeon).", "a search for a fragment's poses with the learned potential PET-MAD (172 atoms): 3,271 s on 16 vCPUs (Intel Xeon).", "a run of our DFT code that needed more memory, 3 runs (139 to 172 atoms): 216 to 945 s each on 16 vCPUs (AMD EPYC, Intel Xeon).", "rev-vdW-DF2 single point on a slab in our DFT code, with a search for lower electronic states, 3 runs (139 to 172 atoms): 211 to 288 s each on 32 vCPUs (AMD EPYC, Intel Xeon).", "r²SCAN+rVV10 single point on a slab in our DFT code, with a search for lower electronic states, 2 runs (139 to 172 atoms): 306 to 388 s each on 16 vCPUs (AMD EPYC, Intel Xeon).", "optB88-vdW single point on a slab in our DFT code, with a search for lower electronic states, 2 runs (139 to 172 atoms): 80 to 89 s each on 16 vCPUs (AMD EPYC).", "RPBE single point on a slab in our DFT code, with a search for lower electronic states, 2 runs (139 to 172 atoms): 117 to 186 s each on 16 vCPUs (AMD EPYC, Intel Xeon).", "rev-vdW-DF2 force constants of an adsorbate by finite differences in our DFT code, 6 runs (172 atoms): 1,097 to 2,981 s each on 16 vCPUs (AMD EPYC, Intel Xeon)."]}